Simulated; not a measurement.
{"formula": "Nd3Te4", "space_group": "I-43d", "property": "relaxed structure and ground state", "method": {"name": "LDA", "program": "our DFT code", "in_general": "The crystal is relaxed with density functional theory in our DFT code, a plane-wave PAW code, using LDA, the local density approximation, with spin. DFT starts from a learned potential's guess (PET-MAD or PET-OMat) where that lies near the starting structure, and from the starting structure too where the guess goes far. A few collinear magnetic orders are tried wherever a moment survives, and the relaxation keeps the starting symmetry unless such an order lowers it. All this is at 0 K, for perfectly ordered crystals, without zero-point energy, spin–orbit coupling, a Hubbard U or long-range dispersion forces.", "caveats": ["Holding 4f in the core can leave false steps in formation energy against La and Lu, which keep it in the valence. We haven't measured them in LDA. A frozen 4f shell overstates the lanthanides' contraction. In our r²SCAN tests against measured cells, insulators' volumes were typically 2% too large with Pr or Nd and 1 to 2% too small with Dy to Tm, against 0.5% too large with Y, La or Lu.", "Its PAW files were made for PBE, and in tests two programs' LDA formation energies typically differed by 0.01 eV per atom, and by 0.02 in oxides.", "Our PAW files hold the 4f electrons of Nd in the core, as those of a trivalent ion, so its 4f moments and levels are left out unless a method treats that shell by name."]}, "notes": ["Nd is calculated as trivalent, with its 4f electrons held in the core, so their moment and levels are left out. Its PAW file is pslibrary's, regenerated by Quantum ESPRESSO 7.5's atomic code with an added f projector that was set by agreement with VASP.", "Holding 4f in the core can leave false steps in formation energy against La and Lu, which keep it in the valence. We haven't measured them in LDA. A frozen 4f shell overstates the lanthanides' contraction. In our r²SCAN tests against measured cells, insulators' volumes were typically 2% too large with Pr or Nd and 1 to 2% too small with Dy to Tm, against 0.5% too large with Y, La or Lu."], "values": {"volume_Å3_per_atom": 28.74, "density_g_per_cm3": 7.79, "formation_energy_eV_per_atom": -1.479, "band_gap_eV": 0.0, "magnetic_order_without_4f_moments": "none"}, "structure": {"cell": {"a": 9.301}, "sites": [["Nd", "12a", 0.375, 0, 0.25], ["Te", "16c", 0.0766, 0.0766, 0.0766]], "relaxed_in": "LDA", "starting_structure": "a measured one from the Crystallography Open Database", "before_relaxation": {"space_group": "I-43d", "cell": {"a": 9.43}, "sites": [["Nd", "12a", 0.375, 0, 0.25], ["Te", "16c", 0.083, 0.083, 0.083]]}}, "measured": ["Measured at an unlisted temperature: a = 9.430 Å (Inorganic Materials (USSR) 2, 1506, 1966; COD 1539507). The relaxed volume is 4.0% smaller. In the measured cell, the relaxed fractional coordinates put every atom within 0.11 Å of its measured place."], "notes_on_the_results": {"notes": ["Relaxed Nd₃Te₄: space group I-43d, 14 atoms in the primitive cell, 28.74 Å³ per atom, 7.79 g/cm³", "Neighbours: Nd has 8 Te (4 at 3.15 and 4 at 3.29 Å). Te has 6 Nd (3 at 3.15 and 3 at 3.29 Å).", "Formation energy: −1.479 eV per atom, from double hcp Nd (space group P6_3/mmc) and trigonal Te (space group P3_121).", "Magnetism: no moments. No lower state came from starting with parallel spins. Nd's 4f moment is left out, since its 4f electrons are held in the core.", "Band gap (LDA): none, so it is a metal. The density of states at the Fermi level, averaged over about 0.1 eV, is 0.66 per eV per atom."]}, "run_times": {"this_calculation": ["Our DFT code, LDA single point, 5 runs (14 atoms): from 8 s (5×5×5 k-mesh, light settings) to 29 s (5×5×5 k-mesh, spin-polarised, light settings) on 4 vCPUs, summing to 94 s.", "Our DFT code, LDA relaxation (14 atoms, 5×5×5 k-mesh, 4 steps): 85 s on 4 vCPUs (Intel Xeon).", "Our DFT code, LDA single point with band energies (14 atoms, 5×5×5 k-mesh, bands at 29 k-points): 54 s on 4 vCPUs (Intel Xeon).", "Together these used 16 vCPU-minutes."]}}